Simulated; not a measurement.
{"formula": "Mg2TeSe", "space_group": "I-42d", "property": "point defect", "of": {"defect": "interstitial Se"}, "method": {"name": "r²SCAN+rVV10 supercell at one k-point, searched from several starting structures in PBEsol, corrected for its size, and set against HSE06's band edges", "program": "VASP 6.6.1, with our DFT code for the band edges and the permittivity, and pydefect 0.10.1 for the correction", "known_error": "This sort of defect wasn't checked systematically, but donors' levels deeper than 0.1 eV were 0.4 eV from measured ones on average, and anion vacancies' 0.6 eV; formation energies were 0.5 eV off for Schottky and Frenkel pairs, nearly all in halides, and a like calculation of neutral oxygen vacancies was 0.8 eV off."}, "notes": ["Charges from +2 to −2 were calculated, in a supercell of 48 atoms whose images lie 11.6 Å apart. There, at one mean-value k-point, away from Γ, VASP relaxed 16 defect structures with PBEsol, and then, with r²SCAN+rVV10, the best at each charge that the defect held. A relaxation stops, often at its first step in the second functional, once it is predicted to gain under 4 meV more in the first or 8 meV in the second, and that gain is counted. One that runs out of steps may have up to 50 meV left. The size correction (after Kumagai and Oba) uses a static permittivity of 7.0 to 7.1 by axis.", "The remaining notes are on the crystal's structure and ground state.", "The gap in r²SCAN+rVV10 is typically 20 to 30% too narrow, by our tests.", "With spin–orbit coupling a gap in r²SCAN+rVV10 is usually too narrow, so it needn't be nearer the real one than the gap without."], "caution": "Some of these results are doubtful; see the notes after them.", "structure": {"cell": {"a": 6.189, "c": 12.314}, "sites": [["Mg", "8d", 0.2773, 0.25, 0.125], ["Te", "4a", 0, 0, 0], ["Se", "4b", 0, 0, 0.5]], "relaxed_in": "r²SCAN+rVV10", "starting_structure": "a calculated one from the Alexandria database"}, "values": {"host_band_gap_eV": 3.27, "stable_charges": [1, 0, -2], "further_charges_may_be_stable": true, "transition_levels": [{"charges": "+1/0", "above_valence_band_eV": 0.6, "below_conduction_band_eV": 2.67}, {"charges": "0/-2", "above_valence_band_eV": 2.56, "below_conduction_band_eV": 0.71}], "formation_energy_with_fermi_level_at_valence_band_top_eV": {"+2": 1.57, "+1": 1.54, "0": 2.14, "-2": 7.27}, "formation_energy_with_fermi_level_in_mid_gap_eV": 2.14, "growth_for_these_energies": {"favours_the_defect": "most", "chemical_potentials_from_elements_at_0_K_eV": {"Se": -0.98}, "in_equilibrium_with": ["the phases into which the crystal would decompose, in its place", "solid MgSe from the Materials Project", "solid MgTe from the Materials Project", "solid MgTe₂ from the Materials Project"]}, "opposite_growth": {"chemical_potentials_from_elements_at_0_K_eV": {"Se": -2.95}, "in_equilibrium_with": ["the phases into which the crystal would decompose, in its place", "elemental Mg", "solid MgSe from the Materials Project"], "adds_to_formation_energy_eV": 1.97}, "unpaired_electrons": {"+1": 1, "0": 0, "-2": 0}}, "ground_state": {"method": "r²SCAN+rVV10", "program": "our DFT code", "energy_above_hull_meV_per_atom": 22, "magnetic_order": "none"}, "notes_on_the_results": {"notes": ["Aligned by the mean electrostatic potential, HSE06's valence-band top lies 0.29 eV below r²SCAN+rVV10's, and its conduction-band bottom 0.01 eV below r²SCAN+rVV10's, whose gap is 2.98 eV with the supercell's settings. These values leave out spin–orbit coupling, which narrows the ground state's gap by 0.17 eV. Unless it is said below, a deep level stays put while those edges move, so its depth changes by that edge's shift.", "The level (0/−2) takes more than one electron at once, but there the charge −1 lies 0.08 eV higher with its hole self-trapped (and its self-interaction taken out), so near that a negative U isn't shown.", "At a charge of −2, it has 6 Mg at 2.69 to 2.78 Å, 2 Se at 3.19 Å and 2 Te at 3.28 Å. At a charge of 0, it has 3 Mg at 2.53 to 2.76 Å and 1 Te at 2.57 Å, and one Te atom has moved 1.4 Å away from it. At a charge of +1, with one unpaired electron and 78% of the atoms' spin on two Te, it has 1 Te at 2.55 Å and 3 Mg at 2.59 to 2.76 Å, and one Te atom has moved 1.5 Å away from it.", "At a charge of +2 it or the atoms near it can rearrange, but the best such structure that was found misses being stable by 0.03 eV where it comes nearest: it has 3 Te at 2.69 to 2.96 Å and 4 Mg at 2.75 to 2.98 Å.", "These energies put the crystal 22 meV per atom above its competing phases of other formulas, which is within the functional's error, so it is taken as level with them, which narrows the chemical potentials' range or fixes them. From its element at 0 K, whatever else that would form, it costs 0.98 eV less.", "The following capture's numbers are only for information, and aren't settled, since one of its two states is never stable. At a charge of −1 the defect can capture an electron from the conduction-band bottom, which frees 0.79 eV. The atoms then move, by 14.5 amu^½ Å in mass-weighted distance, and give 1.16 eV to phonons, which is more than that, so it gives off no light. Of that relaxation, 0.10 eV is the correction for the cell's size, mostly for the ions' polarisation beyond it. The motion and its forces are only those within the cell. By the forces that set off that motion, the phonons' mean energy is 16 meV, and so the Huang–Rhys factor is 75. The two states' parabolas cross 0.03 eV up, which is the classical barrier to capture without light. Any error in HSE06's gap passes into these energies. This capture is at the level (−1/−2), 2.48 eV above the valence-band top and 0.79 eV below the conduction-band bottom. That isn't among the levels above, since the state at a charge of −1 misses being stable by 0.08 eV where it comes nearest. In that state the hole traps itself. 44% of its orbital is on one Te, with 29% on one Se and 8% on another Te nearby. The first Te's 4 bonds to Mg, of 2.69 to 2.90 Å, change by between −0.13 and +1.36 Å. The Te moves 0.90 Å relative to those neighbours.", "With the Fermi level at the valence-band top, the formation energy is 4.79 eV at a charge of −1. By these runs that charge is never stable.", "Each charge's spin was chosen at a k-point that splits degenerate levels, and in PBEsol unless another came close there, so a higher one may be the true one. Only its likeliest places were calculated, so a lower one may have been missed. Only the nearest neighbours are listed, so longer bonds may be left out. HSE06 often makes so wide a gap too narrow, by a few tenths of an eV or, in the widest, by over 2 eV, so levels may lie further from one edge or both than is given, and one just inside the true gap may be missed. The edges' error also passes into the formation energies of charged states, and of those with a shallow or localised carrier.", "The remaining notes are on the crystal's structure and ground state.", "An estimate puts this formula's other structure higher. It rests on a stored DFT result in our DFT code's r²SCAN, shifted by a fit to the scale of our DFT code's r²SCAN+rVV10. Only the shift depends on a structure that a learned potential relaxed."]}, "run_times": {"this_property": ["Our DFT code, r²SCAN single point, 2 runs (8 atoms): 7 s (36 k-points) and 9 s (144 k-points) on 4 vCPUs (AMD EPYC).", "Our DFT code, r²SCAN single point with band energies, 3 runs (8 atoms): from 10 s (36 k-points, bands at 9 k-points) to 12 s (36 k-points, bands at 49 k-points) on 4 vCPUs (AMD EPYC), summing to 33 s.", "Our DFT code, HSE06 single point with band energies (8 atoms, 3×3×3 k-mesh, bands at 2 k-points): 22 s on 16 vCPUs (AMD EPYC).", "Our DFT code, r²SCAN DFPT Γ-point phonons, permittivity and Born charges with their ground state (8 atoms, 36 k-points, further k-points of its own for the field's response): 87 s on 4 vCPUs (AMD EPYC).", "pydefect, finite-size charge corrections, 24 runs: 2 to 5 s each on 4 vCPUs (AMD EPYC), summing to 67 s.", "Its runs, timed or not, include those on the perfect crystal, and any on an element, but not those behind its hull of competing phases."]}}